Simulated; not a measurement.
{"film": "amorphous Si₂N₂O", "gas": "Ar", "method": "Plane-wave PAW DFT in VASP 6.6.1, at Γ, in fixed periodic cells with one neutral molecule or atom of the gas. The learned potential PET-MAD-S 1.6, with D3, proposed the sites and paths, and chose the optimiser's steps. Any structure here was then relaxed on r²SCAN+rVV10's own forces, with a cutoff of 400 eV and VASP's standard PAW datasets for most non-metals. Those settings also gave the vibrations, and leave multiple bonds such as N₂'s about 1% too long. Energies are single points at those structures, with more accurate datasets and a cutoff of 600 eV, in r²SCAN+rVV10, rev-vdW-DF2, PBE0-D3(BJ) and r²SCAN. The last lacks long-range dispersion, and any of them may prefer another site or path than the first's. Spin is assumed to be absent. Energies have no zero-point or thermal term, unless they say so.", "cells": "The film is modelled by 6 periodic cells, with no surface, which were chosen from 32 for a low energy, a wide gap and few dangling bonds. First the learned potential PET-MAD-S 1.6 quenched 1 from the melt at a median of about 60 K/ps, with springs to keep hot anions from pairing; learned NEP potentials quenched 5 from the melt at a median of about 4 K/ps and a chosen density, with springs against gas molecules, and the learned PET-MAD-S 1.6 annealed those. r²SCAN, in an earlier build of our DFT code, then aged each by keeping whichever of over 100 local disturbances lowered it, and r²SCAN+rVV10 relaxed it to zero stress. This case tried 5 of them, with their atoms relaxed again in VASP.", "check_against_measurements": "This case has no verdict of its own. r²SCAN+rVV10's medians, with zero-point energy, were compared with measurements by marks that were set beforehand. Plain, melt-quenched amorphous SiO₂ passes, against silica glass. For He, Ne, H₂, O₂, Ar and N₂ the barriers to diffusion are off by 0.11 eV (14%) on average, and the permeabilities, at 200 to 1,000 °C, by a factor of 5. With Kr too, the permeabilities' activation energies are off by 0.16 eV (19%). Ar's barriers are too high, and O₂'s and N₂'s too low. SiO₂ of ordinary density that was built by bond switching is too open: its permeabilities are about 30 times too high, and their activation energies just miss their mark of 25%. A looser set of four barriers to diffusion, whose real films may differ from these cells, is off by 44%, and misses its mark of 35%. He's in amorphous ZrSiO₄ is within 1%, and water's is too low by under 10% in SiO₂ and by about a quarter in porous SiCOH, but H₂'s in hydrogenated carbon is six times too high. Against membranes that probably have pores or defects, with no mark, the activation energies of He and H₂ in SiC:H are six to eight times too high, and in the most methylated SiCOH, He's is about 20% too high and CO₂'s a third of the measured one. So a deposited film may pass a gas far more easily than these cells do.", "known_errors": "These are of the barrier to permeation in r²SCAN+rVV10, with percentages of the values' mean size. A case's cells scatter by 0.42 eV (37%) on average, as a standard deviation, so a median of five is itself rough. In cells of 22 films, nearly all of light elements, eight k-points or single points in a second code (our DFT code) each moved it by under 0.01 eV (under 1%) on average. Relaxing at the final settings moved it by 0.02 eV (1%), mostly through one cell that fell by a fifth. In the learned potential, eight copies of the cell with one molecule lowered it by 0.04 eV (3%) on average, and by up to 0.12 eV, in the 20 that converged. A harder search from another seed gave the same value, to 0.03 eV, in 24 of 28 cells, a lower one in two, a higher one in one, and no path in one. ", "film_alone": {"atoms_in_a_cell": {"N": 44, "O": 22, "Si": 44}, "density_g_per_cm3": 2.83, "median_gap_at_Γ_eV": {"r²SCAN+rVV10": 3.74, "rev-vdW-DF2": 3.25, "PBE0-D3(BJ)": 5.47, "r²SCAN": 3.81}}, "definitions": "A cell's path is the lowest that was found on which the gas can go on without end, in any one direction, through the periodic film. A window is a narrow place between two voids, and a top is a maximum of the energy along a path. The barrier to permeation is the highest top's energy minus the free gas's, and is negative where the whole path lies below that. The barrier to diffusion is that top's energy minus the cell's lowest site's, for a gas that has come to equilibrium among the sites. The gas has to stay whole, with no new covalent bond, though it may bind to a metal's ion, and H₂O, NH₃, HF and H₂ to any cation. Nothing here includes pinholes, cracks, grain boundaries, pores wider than a cell or transport after a reaction, any of which can carry far more in a real film. The potential searched the windows, dropping any hop in which the gas reacts, and it alone shows that a path joins up. DFT converged those of its tops that could be the highest, and their rivals, and then relaxed to both sides of the highest. A ring is a loop of the film's bonds at that top. The gas is followed in straight lines from the top to the minima on both sides, and may cross the smallest ring well before or after the top, which counts only if that ring is still whole. A larger ring is also named if one was found around the gas at the top. A top's lowest vibration is taken for the one along the path, and is left out. The gas's vibrations are harmonic, with the film held. One whose force constant is negative or under 0.05 eV/Å² is listed as soft, and is raised to that wherever it's used. The film's strain energy is that of its atoms as they stand, with the gas taken away, minus the relaxed film's. Two of the film's atoms count as bonded up to 0.33 Å beyond their covalent radii's sum, but not a metal to a metal, Si or Ge, nor two cations that only share an edge. A bond is listed as broken or made only if their distance also changes by more than 0.5 Å.", "cells_with_a_value": 5, "median_barrier_to_permeation_eV": {"r²SCAN+rVV10": 4.83, "rev-vdW-DF2": 4.67, "PBE0-D3(BJ)": 4.76, "r²SCAN": 5.13}, "methods_with_dispersion_agree_on_that": {"on_the_sign": true, "spread_eV": 0.16, "as_a_percent_of_r²SCAN+rVV10's": 3}, "median_barrier_to_diffusion_eV": {"r²SCAN+rVV10": 4.34, "rev-vdW-DF2": 4.06, "PBE0-D3(BJ)": 4.22, "r²SCAN": 4.33}, "r²SCAN+rVV10's_medians_with_the_gas's_zero-point_energy_eV": {"permeation": 4.87, "diffusion": 4.35}, "rough_permeability": {"about": "By transition-state theory at each cell's highest top alone: (kT/h) × (q_top/q_gas) × exp(−E/kT) × L²/(3V) ÷ RT. E is the barrier to permeation with no zero-point energy, L the path's repeat and V the cell's volume. q_top is the partition function of the gas's vibrations there, less the lowest, and q_gas the free ideal gas's in a unit volume, both from the bottoms of their wells. Every method takes r²SCAN+rVV10's vibrations. For a dilute gas, the flux through a film is this times the difference in pressure, divided by the thickness. It leaves out other paths and tops, tunnelling, the film's own motion and any change in the film on heating. It's therefore uncertain by a power of ten at best, and by many where the barrier is high, the film is cold or the cells differ.", "median_log10_of_mol_per_m_s_Pa": {"25 °C": {"r²SCAN+rVV10": -96.7, "rev-vdW-DF2": -94.0, "PBE0-D3(BJ)": -95.5, "r²SCAN": -101.8}, "200 °C": {"r²SCAN+rVV10": -66.3, "rev-vdW-DF2": -64.6, "PBE0-D3(BJ)": -65.6, "r²SCAN": -69.6}, "400 °C": {"r²SCAN+rVV10": -51.0, "rev-vdW-DF2": -49.8, "PBE0-D3(BJ)": -50.4, "r²SCAN": -53.2}, "900 °C": {"r²SCAN+rVV10": -35.4, "rev-vdW-DF2": -34.7, "PBE0-D3(BJ)": -35.1, "r²SCAN": -36.7}}, "r²SCAN+rVV10's_in_each_cell": {"25 °C": [-109.1, -96.7, -118.8, -92.2, -78.7], "200 °C": [-74.1, -66.3, -80.2, -63.4, -55.0], "400 °C": [-56.4, -51.0, -60.7, -48.9, -42.9], "900 °C": [-38.6, -35.4, -41.0, -34.2, -30.8]}}, "by_cell": {"cell 1": {"search": "The potential tried 72 windows and relaxed 17 hops among 13 sites, in 13,384 force calls. The path repeats after 10.8 Å. DFT was run at 1 of its 3 tops, and at 3 of rival paths.", "highest_top": {"energy_above_the_free_gas_eV": {"r²SCAN+rVV10": 5.56, "rev-vdW-DF2": 5.48, "PBE0-D3(BJ)": 5.39, "r²SCAN": 5.84}, "r²SCAN+rVV10": {"it_is": "a converged saddle", "zero-point_energy_above_the_free_gas's_eV": 0.04, "gas's_wavenumbers_per_cm": [290, 400], "nearest_contacts_Å": "Ar···O 2.37, Ar···N 2.43, Ar···N 2.44, Ar···Si 2.53, Ar···Si 2.66, Ar···Si 2.67", "gas's_Bader_charge": -0.07, "from_its_centre_to_the_untouched_film's_nearest_atom_Å": 1.82, "film's_largest_move_Å": "O 0.57", "film's_strain_energy_eV": 1.88, "film's_bonds_changed": "none", "film's_atoms_within_4_Å_of_that_centre": "O -0.59 -0.59 2.22; N 1.93 0.33 -1.44; N -2.37 -0.55 -0.23; Si -1.70 0.53 -1.79; Si 1.21 1.93 -1.37; Si 0.86 -1.37 2.12; N -0.36 1.64 -2.09; Si -1.97 -1.11 1.45; Si 2.74 -0.17 0.04; O 1.29 2.43 0.21; N 2.26 -0.51 1.70; N 1.07 -2.65 0.91; Si 1.64 -0.75 -2.89; O -1.64 -0.63 -2.94; N -1.68 -2.80 1.41; Si -3.62 0.55 -0.24; O 1.65 -2.31 -2.43; N -3.04 1.60 -1.53; Si 2.59 2.52 1.23; N 3.56 1.30 0.46; N 3.52 -1.64 -0.43; Si -0.24 -3.76 1.20"}}, "barrier_to_diffusion_eV": {"r²SCAN+rVV10": 5.46, "rev-vdW-DF2": 5.28, "PBE0-D3(BJ)": 5.23, "r²SCAN": 5.44}, "the_step_across_that_top_in_r²SCAN+rVV10": {"gas's_move_Å": 6.3, "film's_largest_move_Å": 0.2, "smallest_ring_found_that_the_gas_passes_through": "Si₅N₄O", "top_above_the_minima_on_its_two_sides,_at_the_relaxations'_settings_eV": [4.33, 5.48]}}, "cell 2": {"search": "The potential tried 74 windows and relaxed 25 hops among 20 sites, in 11,571 force calls. The path repeats after 10.7 Å. DFT was run at 1 of its 3 tops, and at 3 of rival paths.", "highest_top": {"energy_above_the_free_gas_eV": {"r²SCAN+rVV10": 4.83, "rev-vdW-DF2": 4.67, "PBE0-D3(BJ)": 4.76, "r²SCAN": 5.13}, "r²SCAN+rVV10": {"it_is": "a converged saddle", "zero-point_energy_above_the_free_gas's_eV": 0.04, "gas's_wavenumbers_per_cm": [300, 380], "nearest_contacts_Å": "Ar···Si 2.43, Ar···N 2.46, Ar···O 2.50, Ar···Si 2.50, Ar···N 2.54, Ar···N 2.57", "gas's_Bader_charge": -0.08, "from_its_centre_to_the_untouched_film's_nearest_atom_Å": 2.05, "film's_largest_move_Å": "O 0.47", "film's_strain_energy_eV": 1.25, "film's_bonds_changed": "none", "film's_atoms_within_4_Å_of_that_centre": "Si -0.23 -2.26 0.85; N 1.06 2.07 -0.82; O -0.06 -1.26 2.16; Si -2.15 -0.48 -1.19; N -1.37 -2.06 -0.61; N -1.62 1.24 -1.58; Si -0.67 2.39 -0.70; Si 2.01 1.61 0.55; N 1.48 -2.12 0.56; N 1.61 0.89 2.01; Si 1.68 -1.03 2.04; O -1.11 2.46 0.90; O 1.89 -0.05 -2.41; O 3.14 0.66 -0.12; O -3.19 -0.40 0.03; Si 2.11 1.53 -2.13; Si 2.48 -2.77 -0.62; N -2.63 -0.50 -2.87; Si -1.99 1.13 -3.26"}}, "barrier_to_diffusion_eV": {"r²SCAN+rVV10": 4.34, "rev-vdW-DF2": 4.06, "PBE0-D3(BJ)": 4.22, "r²SCAN": 4.33}, "the_step_across_that_top_in_r²SCAN+rVV10": {"gas's_move_Å": 5.2, "film's_largest_move_Å": 0.7, "smallest_ring_found_that_the_gas_passes_through": "Si₅N₄O", "top_above_the_minima_on_its_two_sides,_at_the_relaxations'_settings_eV": [2.06, 3.43]}}, "cell 3": {"search": "The potential tried 74 windows and relaxed 29 hops among 17 sites, in 19,251 force calls. The path repeats after 10.9 Å. DFT was run at 3 of its 3 tops, and at 10 of rival paths.", "highest_top": {"energy_above_the_free_gas_eV": {"r²SCAN+rVV10": 6.14, "rev-vdW-DF2": 5.99, "PBE0-D3(BJ)": 6.02, "r²SCAN": 6.45}, "r²SCAN+rVV10": {"it_is": "a converged saddle", "zero-point_energy_above_the_free_gas's_eV": 0.04, "gas's_wavenumbers_per_cm": [290, 420], "nearest_contacts_Å": "Ar···O 2.23, Ar···Si 2.39, Ar···N 2.41, Ar···Si 2.51, Ar···N 2.56, Ar···N 2.57", "gas's_Bader_charge": -0.08, "from_its_centre_to_the_untouched_film's_nearest_atom_Å": 1.56, "film's_largest_move_Å": "O 0.73", "film's_strain_energy_eV": 2.29, "film's_bonds_changed": "none", "film's_atoms_within_4_Å_of_that_centre": "O 1.38 1.41 -1.06; Si -2.06 -0.45 1.11; N -1.47 -1.89 0.27; Si 2.17 1.20 0.39; N -1.30 0.86 2.03; N 0.94 -1.77 -1.61; N -2.68 0.72 0.01; Si -0.38 -2.72 -0.85; N 1.52 1.25 2.14; O 0.05 -1.16 2.67; N 2.90 -0.35 0.22; Si 0.11 0.49 2.91; Si -2.01 2.04 0.95; Si 0.69 1.77 -2.46; Si 2.56 -1.76 -0.84; N -1.05 1.80 -2.49; N -1.38 3.26 -0.16; Si 0.89 -1.10 -3.29; O 2.36 -2.96 0.31; N 1.27 0.64 -3.65"}}, "barrier_to_diffusion_eV": {"r²SCAN+rVV10": 5.87, "rev-vdW-DF2": 5.64, "PBE0-D3(BJ)": 5.73, "r²SCAN": 5.88}, "the_step_across_that_top_in_r²SCAN+rVV10": {"gas's_move_Å": 5.8, "film's_largest_move_Å": 0.5, "smallest_ring_found_that_the_gas_passes_through": "Si₅N₅", "larger_ring_found_around_the_gas_at_the_top": "Si₆N₅O", "top_above_the_minima_on_its_two_sides,_at_the_relaxations'_settings_eV": [5.87, 1.97]}}, "cell 4": {"search": "The potential tried 73 windows and relaxed 22 hops among 19 sites, in 10,636 force calls. The path repeats after 10.8 Å. DFT was run at 3 of its 5 tops, and at 1 of rival paths.", "highest_top": {"energy_above_the_free_gas_eV": {"r²SCAN+rVV10": 4.57, "rev-vdW-DF2": 4.47, "PBE0-D3(BJ)": 4.48, "r²SCAN": 4.87}, "r²SCAN+rVV10": {"it_is": "a converged saddle", "zero-point_energy_above_the_free_gas's_eV": 0.04, "gas's_wavenumbers_per_cm": [240, 390], "nearest_contacts_Å": "Ar···N 2.39, Ar···O 2.46, Ar···N 2.58, Ar···Si 2.68, Ar···Si 2.80, Ar···Si 2.82", "gas's_Bader_charge": -0.06, "from_its_centre_to_the_untouched_film's_nearest_atom_Å": 1.82, "film's_largest_move_Å": "N 0.58", "film's_strain_energy_eV": 1.84, "film's_bonds_changed": "none", "film's_atoms_within_4_Å_of_that_centre": "N -1.54 -1.47 1.09; O 1.40 0.79 -1.86; N 1.13 2.19 0.76; Si 1.42 2.12 -0.82; Si 2.13 -0.69 -1.68; Si -0.30 2.34 1.55; N 1.06 -2.07 -1.62; Si -2.06 -1.88 -0.55; Si -2.08 -0.23 2.10; N -1.54 -1.40 -2.14; O -1.54 2.66 0.44; N -1.30 1.25 2.54; N 3.12 -0.44 -0.24; Si -0.35 -2.46 2.00; O 0.71 -3.01 0.92; Si -0.19 -2.24 -2.82; Si 1.38 -3.34 -0.51; O 2.40 0.06 2.76; O -3.53 -1.15 -0.75; N 0.94 3.43 -1.70; N 0.60 -1.94 3.39; N -3.67 0.19 1.53"}}, "barrier_to_diffusion_eV": {"r²SCAN+rVV10": 3.73, "rev-vdW-DF2": 3.47, "PBE0-D3(BJ)": 3.64, "r²SCAN": 3.74}, "the_step_across_that_top_in_r²SCAN+rVV10": {"gas's_move_Å": 5.5, "film's_largest_move_Å": 0.6, "smallest_ring_found_that_the_gas_passes_through": "Si₆N₅O", "top_above_the_minima_on_its_two_sides,_at_the_relaxations'_settings_eV": [3.75, 1.33]}}, "cell 5": {"search": "The potential tried 72 windows and relaxed 11 hops among 15 sites, in 8,370 force calls. The path repeats after 10.6 Å. DFT was run at 2 of its 5 tops, and at 1 of rival paths.", "highest_top": {"energy_above_the_free_gas_eV": {"r²SCAN+rVV10": 3.77, "rev-vdW-DF2": 3.74, "PBE0-D3(BJ)": 3.71, "r²SCAN": 4.05}, "r²SCAN+rVV10": {"it_is": "a converged saddle", "zero-point_energy_above_the_free_gas's_eV": 0.04, "gas's_wavenumbers_per_cm": [260, 380], "nearest_contacts_Å": "Ar···N 2.38, Ar···O 2.43, Ar···Si 2.49, Ar···O 2.51, Ar···O 2.60, Ar···O 2.69", "gas's_Bader_charge": -0.03, "from_its_centre_to_the_untouched_film's_nearest_atom_Å": 1.97, "film's_largest_move_Å": "O 0.46", "film's_strain_energy_eV": 1.33, "film's_bonds_changed": "none", "film's_atoms_within_4_Å_of_that_centre": "N 0.16 2.31 0.57; O 0.31 -2.31 -0.69; Si -1.18 -2.19 0.04; O 2.43 -0.61 -0.17; O -2.31 -1.08 -0.49; O -2.18 1.35 0.80; Si -0.98 1.83 1.74; Si 1.88 -1.90 -1.03; Si -3.14 0.15 0.19; N -0.42 0.83 3.05; Si -0.40 3.15 -0.74; Si 1.77 2.64 0.99; N -1.65 -2.34 1.79; N 2.71 2.05 -0.31; O -1.60 2.66 -1.73; O 2.06 1.75 2.33; Si 3.56 0.54 -0.21; N 2.25 -1.50 -2.68; N 1.88 1.41 -3.12; O 0.93 3.43 -1.63; Si 2.34 2.63 -1.90"}}, "barrier_to_diffusion_eV": {"r²SCAN+rVV10": 4.09, "rev-vdW-DF2": 4.01, "PBE0-D3(BJ)": 3.98, "r²SCAN": 4.1}, "the_step_across_that_top_in_r²SCAN+rVV10": {"gas's_move_Å": 5.6, "film's_largest_move_Å": 0.2, "smallest_ring_found_that_the_gas_passes_through": "Si₆N₂O₄", "top_above_the_minima_on_its_two_sides,_at_the_relaxations'_settings_eV": [4.1, 1.82]}}}, "notes_on_the_results": {"doubts": ["At cell 3's lowest site, the film has settled 0.03 eV below its first form, even with the gas taken out, so that energy counts from the settled film."]}, "run_times": ["r²SCAN+rVV10 relaxation and vibrations of the free gas, in VASP (1 atoms): 98 s on 16 vCPUs (Intel Xeon).", "single points in r²SCAN+rVV10, then rev-vdW-DF2, then r²SCAN, then PBE0-D3(BJ), in VASP, 17 runs (1 to 111 atoms): 177 to 1,944 s each on 16 vCPUs (AMD EPYC, Intel Xeon).", "r²SCAN+rVV10 relaxation of the film alone, in VASP, 11 runs (110 atoms): 142 to 383 s each on 16 vCPUs (AMD EPYC, Intel Xeon).", "the search for sites and paths with the learned potential PET-MAD-S 1.6, 5 runs (111 atoms): 1,982 to 4,588 s each on 16 vCPUs (AMD EPYC).", "r²SCAN+rVV10 relaxation of the gas at a site, in VASP, 11 runs (111 atoms): 132 to 390 s each on 16 vCPUs (AMD EPYC, Intel Xeon).", "r²SCAN+rVV10 search for the saddle at a top, in VASP, 28 runs (111 atoms): 236 to 796 s each on 16 vCPUs (AMD EPYC, Intel Xeon).", "r²SCAN+rVV10 relaxations from both sides of the highest top, in VASP, 5 runs (111 atoms): 905 to 1,567 s each on 16 vCPUs (AMD EPYC, Intel Xeon).", "single points in r²SCAN+rVV10, in VASP, 10 runs (110 atoms): 173 to 452 s each on 16 vCPUs (AMD EPYC, Intel Xeon).", "r²SCAN+rVV10 vibrations of the gas in the held film, in VASP, 10 runs (111 atoms): 261 to 626 s each on 16 vCPUs (AMD EPYC, Intel Xeon)."]}